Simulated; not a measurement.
{"material": "amorphous Si₃₈Zr₃₆La₂₆ oxide", "nominal_atomic_percent": {"La": 9.06, "O": 65.16, "Si": 13.24, "Zr": 12.54}, "how_its_cells_were_made": "The learned potential PET-MAD-S 1.6 cooled 6 melts of about 100 atoms (starting temperature 3800 to 4400 K) at 83 to 97 K/ps, with its pressure corrected to DFT's, to 45% of their starting temperature, and then to 300 K in a few ps. VASP, in r²SCAN+rVV10 without spin, then relaxed each glass's atoms and volume at 0 K. Springs kept the hot anions from pairing. So fast a quench leaves more disorder than a real glass has, and the composition may really crystallise or unmix.", "cells": 6, "density": {"method": "The volume that VASP's r²SCAN+rVV10 gave after the learned potential's quench.", "known_error": "It was 4% from the measured density (root mean square) in 45 oxide glasses and dense films.", "g_per_cm3": 4.64}, "thermal_conductivity": {"method": "Calculated by the harmonic theory of Allen and Feldman, in r²SCAN+rVV10 without spin, by our plane-wave PAW DFT code. That relaxed each cell's atoms again at its volume, to 0.003 eV/Å, and found its force constants by perturbation theory, at 500 eV and Γ. They were interpolated to 4×4×4 wavevectors, with the long-ranged forces of the Born charges. A mode's diffusivity sums its couplings to the others by the heat flux, and we gave that sum's delta function a Gaussian's standard deviation of 1.1 to 1.2 meV, which is four spacings of the lower half of the modes. The modes have Bose–Einstein statistics, and the structure is frozen at every temperature. Anharmonicity, the long free paths of sound waves, any electrons' heat and a film's interfaces are left out.", "known_error": "It usually reads low, and it failed its check on films. For about 55 bulk oxide glasses at room temperature, it gave a median 0.8 of the measured value, and 0.65 to 1.1 for eight in ten. About a quarter of those were measured as diffusivities, which we multiplied by our own heat capacities. For 19 oxide and nitride films the median was 0.8 too, but that range was 0.5 to 1.6, and it predicted the changes between one laboratory's films no better than assuming none. In–Zn and In–Ga–Zn oxides read 0.45 to 0.75, and no oxide of Hf or Zr could be checked. Other temperatures are nearly unchecked, and the cold values can be much lower still, as Si₃N₄'s was at 100 K.", "numerical_tests": "In tests on three to fourteen oxide cells each, other k-points, a higher cutoff or HSE06 moved the value at 300 K by under 2%. Twice the atoms moved Al₂O₃'s by 2%, and SiO₂'s by −1 ± 8%. VASP's force constants, with our own sum, agreed within 3% in two cells.", "cautions": ["Some of these results are doubtful; see the notes after them."], "at_300_k_w_per_m_k": 0.736, "its_standard_error_over_the_cells": 0.01, "by_cell_at_300_k_w_per_m_k": {"1": 0.712, "2": 0.735, "3": 0.778, "4": 0.756, "5": 0.683, "6": 0.751}, "thermal_diffusivity_at_300_k_mm2_per_s": 0.341, "by_temperature_w_per_m_k": {"100 K": 0.387, "150 K": 0.524, "200 K": 0.62, "250 K": 0.687, "300 K": 0.736, "400 K": 0.798, "500 K": 0.835, "600 K": 0.857}, "notes_on_the_results": {"cautions": ["In cell 3, some interpolated modes away from Γ are imaginary, and are left out."]}}, "minimum_thermal_conductivity": {"method": "Cahill and Pohl's formula, for comparison, with the speeds of sound from Voigt's averages of VASP's r²SCAN+rVV10 elastic constants. For those a learned potential proposed how the ions follow a strain.", "known_error": "For about 75 oxides and nitrides, the value at 300 K was a median 1.0 times the measured one, and 0.7 to 1.6 for eight in ten. Such cells' Young's moduli average about a fifth under the measured ones, so the speeds are probably a tenth low.", "longitudinal_and_transverse_speeds_km_per_s": [5.31, 2.78], "at_300_k_w_per_m_k": 0.94, "at_high_temperature_w_per_m_k": 1.1}, "thermodynamics": {"method": "Our harmonic sums over the same r²SCAN+rVV10 modes of our DFT code, at constant volume.", "known_error": "They weren't checked against measurements. They leave out anharmonicity, expansion, the glass transition and the configurational entropy.", "heat_capacity_j_per_g_k": {"100 K": 0.193, "150 K": 0.289, "200 K": 0.363, "250 K": 0.42, "300 K": 0.464, "400 K": 0.525, "500 K": 0.563, "600 K": 0.587}, "vibrational_entropy_at_300_k_j_per_k_and_mole_of_atoms": 18.6, "zero_point_energy_mev_per_atom": 78.4}, "vibrations": {"method": "Our sums over the same harmonic r²SCAN+rVV10 modes and Allen–Feldman diffusivities of our DFT code, with the cells pooled. A participation ratio is 1 where all atoms share a mode's energy equally.", "known_error": "They weren't checked against measurements. In four cells of various glasses, VASP's wavenumbers agreed within about 5 cm⁻¹ (root mean square). So small a cell describes the lowest band poorly, and overstates a localised mode's participation ratio.", "columns": ["per cent of the modes", "their mean diffusivity in mm²/s", "per cent of the conductivity at 300 K", "their mean participation ratio at Γ", "per cent of the infrared intensity at Γ, by the Born charges of every cell"], "by_wavenumber_per_cm": {"0 to 100": [8.7, 0.604, 21.6, 0.21, 1.1], "100 to 200": [17.1, 0.417, 28.2, 0.36, 5.7], "200 to 300": [16.5, 0.311, 18.8, 0.42, 11.2], "300 to 400": [13.1, 0.269, 11.6, 0.37, 13.8], "400 to 500": [12.3, 0.274, 9.6, 0.36, 16.2], "500 to 600": [9.5, 0.265, 6.1, 0.32, 9.6], "600 to 700": [4.7, 0.193, 1.8, 0.18, 5.4], "700 to 800": [2.9, 0.078, 0.4, 0.11, 3.4], "800 to 900": [4.4, 0.072, 0.4, 0.09, 9.5], "900 to 1000": [6.7, 0.172, 1.1, 0.14, 15.4], "1000 to 1100": [3.5, 0.182, 0.5, 0.11, 7.4], "1100 to 1200": [0.5, 0.095, 0.0, 0.03, 1.0], "1200 to 1300": [0.1, 0.028, 0.0, 0.02, 0.2]}}, "dielectric_response": {"method": "Perturbation theory in r²SCAN+rVV10 by our DFT code, on a shifted 2×2×2 mesh, with the ions' part from the harmonic modes at Γ. One soft mode can dominate that part in a cell, so these are medians over every cell.", "known_error": "These weren't themselves checked against measurements. In 356 oxide cells both constants were a median 2% above those of a method in VASP, whose static constant erred by about 25% against measured oxides. That one was 1.6 to 1.8 times too high for five of nine films with much La or Zr, and only 0.4 to 0.6 of the four highest measured constants, those of Nb₂O₅, SrTa₂O₆, LaLuO₃ and a bismuth borate.", "electronic_dielectric_constant": 3.59, "static_dielectric_constant": 14.8, "mean_born_charges_e": {"La": 4.16, "O": -2.19, "Si": 3.37, "Zr": 4.82}}, "run_times": ["r²SCAN+rVV10 relaxation, perturbation theory with a field and Allen–Feldman sums in our DFT code, 6 runs (98 to 103 atoms): 456 to 562 s each on 16 vCPUs (AMD EPYC)."]}